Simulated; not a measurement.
{"formula": "Ca2Sn", "space_group": "Pnma", "property": "point defect", "of": {"defect": "interstitial Ca"}, "method": {"name": "r²SCAN supercell at one k-point, searched from several starting structures in PBEsol, corrected for its size, and set against HSE06's band edges", "program": "VASP 6.6.1, with our DFT code for the band edges and the permittivity, and pydefect 0.10.1 for the correction"}, "notes": ["Charges from +2 to 0 were calculated, in a supercell of 48 atoms whose images lie 12.4 Å apart. There, at one mean-value k-point, away from Γ, VASP relaxed eight defect structures with PBEsol, and then, with r²SCAN, the best at each charge that the defect held. A relaxation stops, often at its first step in the second functional, once it is predicted to gain under 4 meV more in the first or 8 meV in the second, and that gain is counted. One that runs out of steps may have up to 50 meV left. The size correction (after Kumagai and Oba) uses a static permittivity of 22 to 26 by axis, from our DFT code's perturbation theory with r²SCAN. That functional gives this crystal a direct gap of only 0.31 eV, so the permittivity is a rough one, from a coarse k-mesh that avoids the points of high symmetry.", "Only its likeliest places were calculated, so a lower one may have been missed. Only the nearest neighbours are listed, so longer bonds may be left out."], "caution": "Some of these results are doubtful; see the notes after them.", "structure": {"cell": {"a": 7.926, "b": 5.067, "c": 9.532}, "sites": [["Ca", "4c", 0.0216, 0.25, 0.1839], ["Ca", "4c", 0.1574, 0.25, 0.5715], ["Sn", "4c", 0.2508, 0.25, 0.8921]], "relaxed_in": "r²SCAN", "starting_structure": "a calculated one from the Materials Project"}, "values": {"host_band_gap_eV": 0.39, "stable_charges": [2, 1, 0], "further_charges_may_be_stable": true, "transition_levels": [{"charges": "+2/+1", "above_valence_band_eV": 0.36, "below_conduction_band_eV": 0.03, "kind": "shallow donor"}, {"charges": "+1/0", "above_valence_band_eV": 0.39, "below_conduction_band_eV": 0.01, "kind": "shallow donor"}], "formation_energy_with_fermi_level_at_valence_band_top_eV": {"+2": 1.71, "+1": 2.07, "0": 2.46}, "formation_energy_with_fermi_level_in_mid_gap_eV": 2.1, "growth_for_these_energies": {"favours_the_defect": "most", "chemical_potentials_from_elements_at_0_K_eV": {"Ca": 0.0}, "in_equilibrium_with": ["elemental Ca"]}, "opposite_growth": {"chemical_potentials_from_elements_at_0_K_eV": {"Ca": -0.8}, "in_equilibrium_with": ["solid CaSn from the Materials Project"], "adds_to_formation_energy_eV": 0.8}}, "ground_state": {"method": "r²SCAN", "program": "our DFT code", "energy_above_hull_meV_per_atom": 0, "magnetic_order": "none"}, "notes_on_the_results": {"notes": ["Aligned by the mean electrostatic potential, HSE06's valence-band top lies 0.03 eV below r²SCAN's, and its conduction-band bottom 0.04 eV above r²SCAN's, whose gap is 0.32 eV with the supercell's settings. These values leave out spin–orbit coupling, which hardly changes the ground state's gap. Unless it is said below, a deep level stays put while those edges move, so its depth changes by that edge's shift.", "The level (+2/+1) is shallow: no deeper state of its electron was found by a search that began in PBEsol, and a hydrogen-like model with a calculated band mass of 0.28 free-electron masses binds it by roughly 0.026 eV. The level (+1/0) is shallow: no deeper state of its electron was found by a search that began in PBEsol, and a hydrogen-like model with a calculated band mass of 0.28 free-electron masses binds it by under 0.01 eV.", "At a charge of +2, it has 4 Ca at 2.93 to 3.23 Å and 4 Sn at 2.97 to 3.22 Å, and one Ca atom has moved 0.8 Å away from it.", "No run was made at a negative charge, since the search stops where PBEsol shows no level of the defect's own for more electrons, so such a state isn't ruled out.", "The remaining notes are on the crystal's structure and ground state.", "In r²SCAN, a gap as narrow as this crystal's is often half the real one, or less."], "on_the_method": {"known_error": "This sort of defect wasn't checked systematically, but donors' levels deeper than 0.1 eV were 0.4 eV from measured ones on average, and anion vacancies' 0.6 eV; formation energies were 0.5 eV off for Schottky and Frenkel pairs, nearly all in halides, and a like calculation of neutral oxygen vacancies was 0.8 eV off."}}, "run_times": {"this_property": ["Our DFT code, r²SCAN single point (12 atoms, 45 k-points): 11 s on 4 vCPUs (AMD EPYC).", "Our DFT code, HSE06 single point with band energies (12 atoms, 54 k-points, bands at 3 k-points): 4.5 min on 16 vCPUs (AMD EPYC).", "Our DFT code, r²SCAN single point with band energies (12 atoms, 54 k-points, bands at 4 k-points): 12 s on 4 vCPUs (AMD EPYC).", "Our DFT code, r²SCAN DFPT permittivity and Born charges with their ground state (12 atoms, 45 k-points): 3.5 min on 16 vCPUs (AMD EPYC).", "Our DFT code, r²SCAN DFPT Γ-point phonons with their ground state (12 atoms, 45 k-points): 17 min on 16 vCPUs (AMD EPYC).", "pydefect, finite-size charge corrections, 6 runs: 2 s each on 4 vCPUs (AMD EPYC), summing to 12 s.", "Its runs, timed or not, include those on the perfect crystal, and any on an element, but not those behind its hull of competing phases."]}}